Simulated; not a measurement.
{"material": "amorphous SiO₂/largely crystalline HfO₂ with an oxide layer of 75% Ta and 25% Cs", "family": "dipole layers between amorphous silica and largely crystalline hafnia", "design": {"dopant": "Ta", "codopant": "Cs", "share": 25}, "added_cations_1e14_per_cm2": {"Cs": 1.81, "Ta": 5.44}, "method": "Learned potentials made this structure. NEP89 quenched the two films, and PET-MAD relaxed them, and then, with every mass set to 25 u, melted the middle of the stack at 5000 K, held it at 3200 K for 4.5 ps, cooled it to 1400 K in 9 ps and then to 100 K, and relaxed it. r²SCAN at 500 eV (PAW, Γ point, dipole correction) then relaxed it for up to 12 steps, towards 0.12 eV/Å. Atoms tagged 0 stayed where the potentials put them, and those tagged 2 moved as one body. The undoped stacks' and crystalline oxides' values were calculated beforehand in the DFT code, with the same PAW files. A threshold shift is the vacuum step of a blank, which is the same stack with a layer of HfO₂, less this stack's.", "check_against_measurements": "This method missed its check: for six elements, differences between mean shifts were 0.32 V off, where 0.25 was allowed and predicting no change gives 0.44. That supports a large change's direction, and not its size. The other quantities are unchecked. No measured shift was compared for Cs.", "limits": "There is no silicon channel, gate metal or fixed charge, and the layer was put at the interface by hand. The potentials have no explicit long-range electrostatics. PET-MAD's energies favour large dipoles more than r²SCAN's do, so it probably exaggerates differences between layers. The slab's free faces can set its gap. The melt's height is fixed by an assumed volume for each oxide, which the added thickness mostly repeats.", "note": "This is one small glass. Its step scatters from glass to glass by 0.6 to 1.2 V, depending on the layer, so only the mean of many is a prediction. A state's shares are as the DFT code divides it among the atoms, and another division would give other shares.", "zero_of_the_shifts": "The blank only adds HfO₂ to HfO₂, which should shift nothing, yet its vacuum step lies 0.26 ± 0.05 V from that of the stack with no layer, for an unknown cause. So the zero of these shifts is unsure by about that much, and those from the blank were mostly more negative than the measured ones.", "threshold_shift_of_all_cells_V": {"mean": -0.837, "standard_error": 0.093, "cells": 128, "mean_from_the_stack_with_no_layer": -0.572}, "r2SCAN": {"vacuum_step_hafnia_less_silica_eV": -1.145, "slab_gap_eV": 3.489, "highest_filled_state_shares": {"O": 0.95, "Si": 0.0, "Hf": 0.03, "Ta": 0.01, "Cs": 0.01}, "lowest_empty_state_shares": {"O": 0.36, "Si": 0.0, "Hf": 0.05, "Ta": 0.58, "Cs": 0.01}, "threshold_shift_V": -0.482, "largest_force_left_eV_per_angstrom": 0.108, "dopants": {"Cs": {"effective_coordination_number": 7.21, "oxygen_bond_angstrom": 3.236, "share_of_its_oxygens_on_Si": 0.33, "share_of_its_oxygens_on_Hf": 0.5}, "Ta": {"effective_coordination_number": 5.24, "oxygen_bond_angstrom": 1.946, "share_of_its_oxygens_on_Si": 0.21, "share_of_its_oxygens_on_Hf": 0.68}}, "Si_O_Si_bridges": 45, "oxygens_on_one_Si": 6, "O_O_bonds": 0}, "structure_from_the_learned_potentials": {"cell_angstrom": [10.5, 10.5, 30.0], "elements": "O O O Si O Si Si Si O O O O O O Si O Si Si O O O O O O Si O Si O O Si Si Si O Si O O O Si Si O O O O O O O O Si O O O Si O Si O O O O O O Si O Si O Si O Si O Si O Si O O O O O O O Hf O O O O O O Hf Hf Hf O Hf O Hf O O Hf O O O O O O O O O O Hf O O Hf O O O O Hf O Hf Hf O O O O Hf O Hf O O Hf O O O Hf Hf O O Hf Hf Hf Hf O Hf Hf O O Hf O O O Ta Ta O O O Ta Ta O O O O Cs O O O O Ta O O Ta Cs", "tags": "101000111111111001111000110001010101111100111011101011100000001001110000112112112122122211111222121211211222112211112222212112211111212222212221111111111111111111111111", "positions_angstrom": [[5.153, 7.699, 11.7], [4.009, 0.845, 5.869], [0.847, 2.659, 12.745], [4.506, 9.771, 5.984], [3.148, 3.468, 6.336], [2.521, 4.906, 6.933], [3.585, 4.93, 9.86], [8.966, 2.992, 9.33], [2.653, 1.003, 12.865], [0.279, 5.025, 11.872], [8.877, 3.154, 12.49], [1.585, 7.21, 12.606], [2.522, 5.795, 10.689], [7.448, 9.063, 12.118], [5.185, 1.447, 12.549], [4.399, 2.02, 8.229], [7.486, 9.611, 6.175], [3.804, 1.894, 9.818], [4.32, 8.265, 14.133], [2.607, 0.822, 10.216], [5.229, 10.366, 12.949], [7.993, 0.663, 6.034], [10.472, 0.589, 6.418], [8.596, 8.468, 5.761], [4.537, 8.89, 12.64], [7.352, 6.652, 11.102], [9.773, 7.464, 6.317], [3.448, 8.718, 5.273], [9.188, 4.302, 8.446], [2.282, 0.04, 11.64], [3.411, 1.947, 6.931], [8.029, 7.556, 12.319], [0.634, 7.739, 5.427], [10.325, 3.475, 11.843], [2.069, 1.305, 7.59], [0.829, 9.823, 11.888], [3.263, 9.261, 11.722], [7.65, 9.845, 10.712], [1.761, 5.675, 12.106], [7.621, 3.092, 10.244], [2.666, 6.396, 6.225], [0.243, 10.16, 8.814], [8.739, 8.988, 9.876], [3.266, 3.377, 10.199], [2.609, 4.679, 13.077], [9.349, 5.873, 6.244], [6.204, 9.809, 9.92], [0.577, 8.208, 11.799], [0.626, 7.9, 10.207], [8.902, 1.745, 8.312], [4.94, 1.603, 10.94], [9.834, 4.478, 6.958], [5.078, 5.379, 10.339], [7.812, 2.267, 11.65], [10.253, 2.895, 10.324], [1.863, 9.152, 7.113], [10.144, 7.732, 7.894], [6.03, 9.548, 5.402], [9.42, 3.087, 6.152], [0.948, 4.583, 7.106], [9.185, 1.55, 6.712], [3.348, 5.159, 8.29], [5.82, 6.816, 10.5], [7.209, 9.273, 7.738], [2.166, 7.961, 5.998], [6.682, 2.042, 12.748], [10.167, 8.695, 9.184], [7.787, 7.05, 13.833], [1.078, 0.036, 7.474], [4.611, 9.432, 7.581], [5.838, 8.989, 8.536], [5.655, 7.423, 8.924], [8.231, 0.797, 11.081], [2.941, 7.941, 20.683], [1.525, 4.269, 24.675], [6.138, 5.253, 18.756], [5.611, 7.719, 20.444], [3.964, 0.76, 24.725], [9.568, 0.799, 19.254], [8.073, 0.773, 20.732], [1.56, 2.522, 22.718], [0.57, 4.21, 17.391], [1.524, 0.768, 24.671], [6.777, 7.763, 24.676], [8.565, 2.633, 19.049], [5.402, 4.263, 23.202], [0.153, 4.265, 23.2], [8.07, 6.012, 24.3], [2.964, 4.205, 20.626], [7.124, 2.599, 20.588], [0.635, 2.434, 19.044], [2.078, 6.078, 20.63], [1.753, 0.954, 17.007], [3.967, 4.262, 24.726], [5.401, 0.761, 23.203], [9.214, 0.764, 24.727], [3.024, 0.769, 21.045], [1.562, 9.513, 22.717], [9.657, 9.219, 15.29], [9.217, 4.264, 24.725], [8.124, 7.689, 20.811], [0.416, 7.859, 21.029], [9.533, 2.516, 22.91], [0.404, 0.79, 21.047], [8.253, 4.287, 20.862], [8.068, 9.511, 24.301], [9.538, 9.517, 22.912], [4.285, 2.511, 22.912], [7.062, 9.429, 20.521], [0.445, 4.192, 21.039], [6.812, 6.014, 22.716], [9.536, 6.014, 22.906], [10.266, 6.067, 15.479], [4.512, 4.218, 19.16], [2.621, 6.318, 15.589], [9.793, 4.252, 19.363], [8.067, 2.513, 24.302], [4.286, 9.51, 22.909], [6.813, 9.508, 22.719], [6.776, 4.266, 24.672], [1.526, 7.762, 24.669], [0.466, 9.807, 16.811], [1.562, 6.01, 22.713], [9.673, 7.773, 19.372], [8.483, 9.442, 19.079], [4.287, 6.011, 22.909], [0.15, 0.767, 23.202], [5.611, 0.734, 21.138], [9.631, 7.743, 12.307], [5.67, 4.229, 21.063], [1.746, 9.596, 20.604], [1.831, 2.484, 20.68], [9.218, 7.762, 24.722], [3.128, 2.149, 19.003], [0.153, 7.763, 23.197], [5.405, 7.761, 23.202], [2.817, 6.011, 24.298], [2.816, 2.513, 24.301], [3.966, 7.761, 24.726], [7.066, 5.905, 20.406], [2.818, 9.51, 24.3], [6.81, 2.512, 22.719], [6.773, 0.762, 24.672], [1.096, 6.184, 16.99], [5.63, 2.314, 19.132], [3.229, 9.794, 19.061], [2.103, 2.929, 15.374], [4.44, 0.782, 19.641], [1.918, 2.764, 17.369], [10.313, 7.796, 17.338], [3.726, 6.151, 19.272], [8.744, 5.969, 19.051], [2.525, 2.828, 13.615], [3.34, 8.002, 15.823], [4.437, 2.522, 13.534], [9.582, 0.635, 17.288], [0.78, 6.055, 19.13], [0.511, 9.644, 18.996], [6.924, 10.412, 16.141], [7.69, 7.355, 16.57], [2.484, 7.725, 17.705], [3.42, 3.986, 17.432], [2.025, 9.231, 15.526], [4.192, 8.036, 18.949], [4.832, 8.116, 17.115], [5.629, 9.834, 19.025], [8.989, 7.457, 15.38], [5.829, 5.178, 15.356]]}, "structure_after_r2SCAN": {"cell_angstrom": [10.5, 10.5, 30.0], "elements": "O O O Si O Si Si Si O O O O O O Si O Si Si O O O O O O Si O Si O O Si Si Si O Si O O O Si Si O O O O O O O O Si O O O Si O Si O O O O O O Si O Si O Si O Si O Si O Si O O O O O O O Hf O O O O O O Hf Hf Hf O Hf O Hf O O Hf O O O O O O O O O O Hf O O Hf O O O O Hf O Hf Hf O O O O Hf O Hf O O Hf O O O Hf Hf O O Hf Hf Hf Hf O Hf Hf O O Hf O O O Ta Ta O O O Ta Ta O O O O Cs O O O O Ta O O Ta Cs", "tags": "101000111111111001111000110001010101111100111011101011100000001001110000112112112122122211111222121211211222112211112222212112211111212222212221111111111111111111111111", "positions_angstrom": [[5.201, 7.596, 11.66], [4.009, 0.845, 5.869], [0.998, 2.47, 12.526], [4.506, 9.771, 5.984], [3.148, 3.468, 6.336], [2.521, 4.906, 6.933], [3.572, 4.888, 9.851], [8.968, 2.989, 9.329], [2.878, 0.922, 12.736], [0.299, 4.91, 11.914], [8.974, 2.968, 12.509], [1.593, 7.14, 12.595], [2.502, 5.755, 10.665], [7.47, 8.941, 12.085], [5.15, 1.344, 12.533], [4.399, 2.02, 8.229], [7.486, 9.611, 6.175], [3.806, 1.866, 9.802], [4.238, 8.15, 14.012], [2.625, 0.761, 10.141], [5.271, 10.243, 12.877], [7.993, 0.663, 6.034], [10.472, 0.589, 6.418], [8.596, 8.468, 5.761], [4.541, 8.789, 12.544], [7.395, 6.571, 10.941], [9.773, 7.464, 6.317], [3.448, 8.718, 5.273], [9.188, 4.302, 8.446], [2.342, -0.036, 11.558], [3.411, 1.947, 6.931], [8.055, 7.423, 12.196], [0.634, 7.739, 5.427], [10.384, 3.35, 11.812], [2.069, 1.305, 7.59], [0.9, 9.771, 11.927], [3.312, 9.17, 11.569], [7.658, 9.774, 10.708], [1.763, 5.606, 12.09], [7.656, 3.05, 10.291], [2.666, 6.396, 6.225], [0.243, 10.16, 8.814], [8.747, 8.935, 9.858], [3.241, 3.338, 10.187], [2.672, 4.596, 12.993], [9.349, 5.873, 6.244], [6.207, 9.789, 9.925], [0.607, 8.161, 11.786], [0.683, 7.913, 10.184], [8.902, 1.745, 8.312], [4.939, 1.581, 10.925], [9.834, 4.478, 6.958], [5.077, 5.312, 10.299], [7.838, 2.169, 11.667], [10.28, 2.873, 10.27], [1.863, 9.152, 7.113], [10.144, 7.732, 7.894], [6.03, 9.548, 5.402], [9.42, 3.087, 6.152], [0.948, 4.583, 7.106], [9.185, 1.55, 6.712], [3.348, 5.159, 8.29], [5.84, 6.738, 10.436], [7.209, 9.273, 7.738], [2.166, 7.961, 5.998], [6.669, 1.94, 12.719], [10.186, 8.689, 9.182], [7.755, 6.772, 13.632], [1.078, 0.036, 7.474], [4.611, 9.432, 7.581], [5.838, 8.989, 8.536], [5.655, 7.423, 8.924], [8.255, 0.712, 11.081], [2.507, 7.724, 20.414], [1.039, 3.99, 24.342], [5.675, 4.98, 18.436], [5.196, 7.474, 20.255], [3.478, 0.48, 24.391], [9.133, 0.493, 18.944], [7.614, 0.476, 20.406], [1.074, 2.243, 22.385], [-0.047, 3.843, 17.043], [1.038, 0.489, 24.338], [6.291, 7.484, 24.342], [8.118, 2.322, 18.734], [4.916, 3.984, 22.868], [-0.332, 3.986, 22.866], [7.584, 5.733, 23.966], [2.5, 3.938, 20.403], [6.663, 2.3, 20.248], [0.192, 2.135, 18.757], [1.643, 5.848, 20.347], [1.357, 0.756, 16.66], [3.481, 3.982, 24.392], [4.916, 0.482, 22.869], [8.729, 0.485, 24.394], [2.572, 0.539, 20.664], [1.076, 9.234, 22.384], [9.46, 8.944, 14.985], [8.732, 3.984, 24.392], [7.718, 7.383, 20.464], [-0.024, 7.559, 20.665], [9.047, 2.237, 22.576], [-0.057, 0.5, 20.726], [7.778, 3.991, 20.53], [7.582, 9.232, 23.967], [9.052, 9.238, 22.578], [3.799, 2.232, 22.578], [6.668, 9.116, 20.215], [-0.045, 3.88, 20.722], [6.326, 5.735, 22.383], [9.05, 5.735, 22.573], [10.218, 5.74, 15.171], [4.019, 3.986, 18.916], [2.491, 6.054, 15.303], [9.33, 3.954, 19.029], [7.581, 2.234, 23.969], [3.801, 9.231, 22.576], [6.327, 9.229, 22.385], [6.29, 3.986, 24.339], [1.04, 7.483, 24.336], [0.169, 9.558, 16.513], [1.077, 5.731, 22.38], [9.273, 7.448, 18.98], [8.09, 9.134, 18.755], [3.801, 5.732, 22.576], [-0.335, 0.488, 22.868], [5.14, 0.535, 20.809], [9.654, 7.651, 12.228], [5.195, 3.937, 20.725], [1.311, 9.341, 20.279], [1.382, 2.25, 20.379], [8.732, 7.482, 24.388], [2.736, 2.003, 18.625], [-0.332, 7.484, 22.864], [4.919, 7.482, 22.869], [2.332, 5.732, 23.964], [2.331, 2.234, 23.967], [3.481, 7.482, 24.392], [6.63, 5.62, 20.087], [2.332, 9.231, 23.966], [6.324, 2.233, 22.386], [6.288, 0.483, 24.339], [0.988, 5.731, 16.731], [5.196, 2.055, 18.761], [2.816, 9.539, 18.724], [1.958, 2.822, 15.209], [4.014, 0.536, 19.3], [1.395, 2.547, 17.118], [10.145, 7.474, 17.01], [3.39, 5.902, 19.21], [8.312, 5.667, 18.729], [2.582, 2.76, 13.513], [3.159, 7.73, 15.598], [4.483, 2.422, 13.601], [9.229, 0.351, 16.985], [0.395, 5.699, 18.812], [0.126, 9.369, 18.66], [6.657, 10.029, 15.8], [7.586, 7.021, 16.357], [2.261, 7.336, 17.491], [2.548, 4.154, 17.37], [1.844, 8.968, 15.383], [3.813, 7.782, 18.71], [4.603, 7.801, 16.933], [5.218, 9.563, 18.765], [8.933, 7.14, 15.206], [5.834, 4.931, 15.264]]}, "run_times": ["melt and quench of 2 cells with the learned potential PET-MAD, 64 runs (168 atoms): 2,110 to 6,771 s each on 4 vCPUs (AMD EPYC, Intel Xeon).", "r²SCAN relaxation, 128 runs (168 atoms): 144 to 1,174 s each on 16 vCPUs (AMD EPYC, Intel Xeon).", "HSE06 single point, 4 runs (168 atoms): 467 to 1,101 s each on 16 vCPUs (AMD EPYC)."]}